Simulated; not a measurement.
{"formula": "BiMnInO6", "space_group": "P-31c", "property": "altermagnetism and spin splitting", "method": {"name": "r²SCAN+U (U = 1.7 eV on Mn)", "program": "dft", "known_error": "Its classing of a given order agreed with a second analysis for all 137 antiferromagnets in our tests, so it is as sure as the calculated order and structure."}, "notes": ["These values belong to the calculated collinear order, which may well not be the real one, and another order would have others.", "The values leave out spin–orbit coupling.", "The remaining notes are on the crystal's structure and ground state.", "In our tests on oxides, the gap in r²SCAN with a U missed measured ones by 0.5 eV on average, and was about as often too wide as too narrow.", "r²SCAN+U can choose the wrong magnetic order, or give one to a crystal that really has none."], "values": {"is_altermagnet": false, "largest_spin_moment_within_a_sphere_μB": 2.59}, "structure": {"cell": {"a": 5.2, "c": 9.119}, "sites": [["Bi", "2c", "1/3", "2/3", 0.25], ["Mn", "2d", "2/3", "1/3", 0.25], ["In", "2b", 0, 0, 0], ["O", "12i", 0.0286, 0.3667, 0.6323]], "relaxed_in": "r²SCAN+U (U = 1.7 eV on Mn)", "starting_structure": "a calculated one from the Alexandria database"}, "ground_state": {"method": "r²SCAN+U", "program": "dft", "energy_above_hull_meV_per_atom": 58, "magnetic_order": "antiferromagnetic"}, "notes_on_the_results": {"notes": ["In the calculated order, spins are opposed in 2/3 of the Mn–Mn pairs at 5.20 Å and in 1/3 at 5.46 Å. The real crystal's pattern can be another.", "It isn't an altermagnet, since a translation takes one spin's atoms to the other's, which makes the two spins' bands the same at every k-point. None of the orders that were searched is one."]}}